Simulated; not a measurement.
{"formula": "CsAgAc2F8", "space_group": "P2/m", "property": "effective masses", "method": {"name": "r²SCAN without spin–orbit coupling or phonons, as the bare bands' conductivity masses, averaged over each edge's carriers at 300 K", "program": "The DFT code and BoltzTraP2 26.3.1"}, "notes": ["A carrier's mass is the harmonic mean over directions.", "The distance to the next band is the least at one k-point, among the states within 0.1 eV of the edge.", "A density-of-states mass gives the effective density of states at 300 K, and can lie under the conductivity mass where a band isn't parabolic.", "Spin–orbit coupling on its heavy atoms can change the masses markedly.", "Values are capped at 50 mₑ. A heavier mass is only rough, and the interpolation's noise can make it far too light.", "Coordinates of k are in the reciprocal axes of the conventional cell.", "The remaining notes are on the crystal's structure and ground state.", "r²SCAN puts Cu's and Ag's filled d levels too high, so such a compound's gap is typically 1 to 2 eV too narrow, and can close."], "caution": "Some of these results are doubtful; see the notes after them.", "structure": {"cell": {"a": 6.599, "b": 4.286, "c": 8.366, "beta": 95.49}, "sites": [["Cs", "1a", 0, 0, 0], ["Ag", "1c", 0, 0, 0.5], ["Ac", "2n", 0.4728, 0.5, 0.7419], ["F", "2m", 0.2423, 0, 0.7132], ["F", "2m", 0.3435, 0, 0.246], ["F", "2n", 0.2813, 0.5, 0.4724], ["F", "2n", 0.2988, 0.5, 0.9935]], "relaxed_in": "r²SCAN", "starting_structure": "a calculated one from the Alexandria database"}, "values": {"electron_mass_mₑ": 0.74, "electron_masses_by_direction_mₑ": {"at 2° from the normal to the bc plane": 0.7, "along b": 0.72, "at 2° from c": 0.81}, "electron_density_of_states_mass_mₑ": 0.72, "effective_density_of_conduction_states_at_300_K_per_cm3": 1.5e+19, "conduction_bottom_at": "Γ", "distance_to_the_next_conduction_band_eV": 2.24, "hole_mass_mₑ": 26, "hole_masses_by_direction_mₑ": {"along b": 12, "along a": 32, "normal to the ab plane": "over 50"}, "hole_density_of_states_mass_mₑ": 14, "effective_density_of_valence_states_at_300_K_per_cm3": 1.4e+21, "valence_top_at": "zone-boundary point k = (0, 0.5, 0.5)", "distance_to_the_next_valence_band_eV": 0.54}, "ground_state": {"method": "r²SCAN", "program": "dft", "energy_above_hull_meV_per_atom": 89, "magnetic_order": "none"}, "notes_on_the_results": {"notes": ["Holes, whose edge lies at the zone-boundary point k = (0, 0.5, 0.5): 11.7 mₑ along b, 32.4 along a and 1200 normal to the ab plane, with a harmonic mean of 25.6. Their density-of-states mass, with all bands and valleys, is 14.4 mₑ. At the edge's own wavevector, the next band lies 0.72 eV lower. Among the states within 0.1 eV of the edge, that vertical distance falls to about 0.54 eV."], "on_the_method": {"known_error": "We have no test on bands as narrow as its holes', whose masses depend strongly on the functional, and whose real carriers often hop as small polarons, while in our tests the electrons' masses of 12 semiconductors were 8% off HSE06's."}}, "run_times": {"this_property": ["r²SCAN single point with band energies, 5 runs (12 atoms, 48 k-points): from 12 s (bands at 72 k-points) to 34 s (bands at 320 k-points) on 16 vCPUs (Intel Xeon), summing to 1.8 min.", "BoltzTraP2, band interpolation and Boltzmann transport (12 atoms, 2 bands, 285 irreducible k-points): 5 s on 4 vCPUs (AMD EPYC).", "Together these used 30 vCPU-minutes."]}}